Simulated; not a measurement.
{"material": "amorphous Zn₀.₈B₀.₂O₁.₁ on Si", "family": "amorphous insulators on silicon, germanium and other cubic channels", "design": {"channel": "Si", "host": "Zn", "guest": "B", "share": 0.2, "nitrogen": 0}, "what": "one periodic stack of amorphous Zn₀.₈B₀.₂O₁.₁ and Si(001), with two interfaces", "formula": "Zn56B14O93Si88", "method": "A stack is periodic, with two abrupt interfaces on Si(001), and has no native oxide, interlayer, hydrogen or fixed charge. The insulator has just enough extra anions to take the electrons of the faces' cut bonds. The insulator was melted and quenched between the faces by the learned potential PET-MAD, with every mass set to 25 u, under restraints that keep the channel whole, its back bonds free of anions, the anions apart and the film unpolarised. Then r²SCAN relaxed it for up to about eight steps at one k-point, with the channel's inner planes held, and lined up the two sides by the potentials at their atoms. The insulator's edges are medians over 6 cells of the glass alone, which PET-MAD quenched and r²SCAN relaxed. They are from PBE0 with 1/ε∞ of exact exchange, in one snapshot of PET-MAD's zero-point and 300 K vibrations. The channel's edges are HSE06's at r²SCAN's lattice, with the valence edge raised as spin–orbit coupling raises r²SCAN's. The code is our DFT code, but for the channel's lattice and spin–orbit shift and the glass's ε∞, which are VASP's.", "check_against_measurements": {"summary": "This method failed its check, against internal photoemission from one group on 12 channels and photoemission from seven groups on silicon. Between channels, a change in the insulator's conduction edge over the channel's valence edge was 0.68 eV off (root mean square), where 0.5 was allowed and predicting no change gives 0.70. A change of insulator was 0.69 eV off for electrons, against 0.64, and 0.87 for holes, against 0.92. Without silica, both were about twice as far off as predicting no change. Against internal photoemission, the conduction edges of insulators other than silica lay 0.5 eV too low on silicon, on average, and 0.5 eV too high on germanium. Barriers for holes were 0.7 eV too high on average, and Al₂O₃'s and HfO₂'s on silicon 0.9 to 2.3 eV too high. Nine of the alloy channels weren't compared, SiGe among them. The channel's gap, which the barrier for electrons subtracts, is unchecked, as are the density, the permittivity and the bonds.", "properties": {}}, "caveats": ["The potential feels no long-range field, and it sets where the ions near the interface end up, and so the interface's dipole. Melting eight pairs again in r²SCAN moved their mean barriers by up to 0.7 eV, and the standard errors leave that out.", "A stack has a gap if r²SCAN gives it over 0.3 eV at its one k-point. The others are averaged in, and the mean is unsound if they are the majority.", "By our own rule, a cell is partly crystallised if its cations' strongest Bragg peak is over half a perfect crystal's. Glassy ones have 0.15 to 0.4 of it, and some lie between.", "The hybrid's gaps of these glasses can miss those of real films by about 2 eV either way. Silica's is 9.9 eV against a measured 8.9 (Afanas'ev and Stesmans, 2000)."], "this_stack": {"electron_barrier_ev": null, "hole_barrier_ev": null, "r2scan_gap_at_one_k_point_ev": 0.026}, "mean_of_all_stacks": {"electron_barrier_ev": null, "hole_barrier_ev": null, "percent_with_a_gap": 40.0}, "partly_crystallised": false, "strongest_bragg_peak_of_the_cations": 0.207, "mean_atom_of_the_channel_faces": {"bonds_to_insulator_anions": 2.125, "bonds_to_insulator_cations": 0.0, "bonds_along_the_face": 0.0, "share_with_under_four_bonds": 0.0}, "largest_force_left_ev_angstrom": 0.098, "quench_ps": 15.6, "structure_from_learned_potential": {"lattice_angstrom": [[10.88, 0.0, 0.0], [0.0, 10.88, 0.0], [0.0, 0.0, 33.167]], "sites_fractional": [["Si", 0.0112, 0.997, 0.4135], ["Si", 0.2308, 0.2187, 0.4066], ["Si", 0.9724, 0.4857, 0.4141], ["Si", 0.2701, 0.7669, 0.4081], ["Si", 0.4772, 0.9728, 0.4084], ["Si", 0.7674, 0.2718, 0.4084], ["Si", 0.5213, 0.5096, 0.414], ["Si", 0.7806, 0.7784, 0.4154], ["Si", 0.1224, 0.3782, 0.3729], ["Si", 0.3775, 0.1193, 0.3666], ["Si", 0.1255, 0.8735, 0.3686], ["Si", 0.378, 0.6161, 0.3715], ["Si", 0.6249, 0.378, 0.3681], ["Si", 0.8794, 0.1215, 0.372], ["Si", 0.6293, 0.869, 0.3717], ["Si", 0.8735, 0.6293, 0.3717], ["Si", 0.9998, 0.2512, 0.3298], ["Si", 0.2484, 0.9977, 0.3269], ["Si", 0.9999, 0.7477, 0.3288], ["Si", 0.2477, 0.4992, 0.3299], ["Si", 0.5014, 0.2504, 0.328], ["Si", 0.7491, 0.0008, 0.3301], ["Si", 0.5009, 0.7462, 0.3297], ["Si", 0.7514, 0.504, 0.3285], ["Si", 0.125, 0.125, 0.287], ["Si", 0.375, 0.375, 0.287], ["Si", 0.125, 0.625, 0.287], ["Si", 0.375, 0.875, 0.287], ["Si", 0.625, 0.125, 0.287], ["Si", 0.875, 0.375, 0.287], ["Si", 0.625, 0.625, 0.287], ["Si", 0.875, 0.875, 0.287], ["Si", 0.0, 0.0, 0.246], ["Si", 0.25, 0.25, 0.246], ["Si", 0.0, 0.5, 0.246], ["Si", 0.25, 0.75, 0.246], ["Si", 0.5, 0.0, 0.246], ["Si", 0.75, 0.25, 0.246], ["Si", 0.5, 0.5, 0.246], ["Si", 0.75, 0.75, 0.246], ["Si", 0.125, 0.375, 0.205], ["Si", 0.375, 0.125, 0.205], ["Si", 0.125, 0.875, 0.205], ["Si", 0.375, 0.625, 0.205], ["Si", 0.625, 0.375, 0.205], ["Si", 0.875, 0.125, 0.205], ["Si", 0.625, 0.875, 0.205], ["Si", 0.875, 0.625, 0.205], ["Si", 0.0, 0.25, 0.164], ["Si", 0.25, 0.0, 0.164], ["Si", 0.0, 0.75, 0.164], ["Si", 0.25, 0.5, 0.164], ["Si", 0.5, 0.25, 0.164], ["Si", 0.75, 0.0, 0.164], ["Si", 0.5, 0.75, 0.164], ["Si", 0.75, 0.5, 0.164], ["Si", 0.125, 0.125, 0.123], ["Si", 0.375, 0.375, 0.123], ["Si", 0.125, 0.625, 0.123], ["Si", 0.375, 0.875, 0.123], ["Si", 0.625, 0.125, 0.123], ["Si", 0.875, 0.375, 0.123], ["Si", 0.625, 0.625, 0.123], ["Si", 0.875, 0.875, 0.123], ["Si", 0.0035, 0.9999, 0.0801], ["Si", 0.2491, 0.2496, 0.0811], ["Si", 0.0015, 0.5006, 0.0793], ["Si", 0.2486, 0.7462, 0.0806], ["Si", 0.5055, 0.9973, 0.0813], ["Si", 0.7529, 0.2497, 0.0814], ["Si", 0.5044, 0.4973, 0.0826], ["Si", 0.7509, 0.7515, 0.0818], ["Si", 0.1306, 0.3764, 0.0378], ["Si", 0.3761, 0.1205, 0.0416], ["Si", 0.1243, 0.8696, 0.0373], ["Si", 0.3836, 0.6229, 0.0419], ["Si", 0.6325, 0.3782, 0.0405], ["Si", 0.8845, 0.1352, 0.0395], ["Si", 0.6328, 0.8759, 0.0385], ["Si", 0.8732, 0.6305, 0.0394], ["Si", 0.0236, 0.2413, 0.9937], ["Si", 0.2893, 0.9621, 0.0014], ["Si", 0.9693, 0.7732, 0.9948], ["Si", 0.2913, 0.4743, 0.0003], ["Si", 0.4908, 0.2606, 0.0034], ["Si", 0.7759, 0.9932, 0.9992], ["Si", 0.5057, 0.7451, 0.9983], ["Si", 0.7254, 0.5326, 0.9982], ["Zn", 0.825, 0.448, 0.6631], ["Zn", 0.6785, 0.4252, 0.9101], ["Zn", 0.1297, 0.919, 0.7363], ["Zn", 0.1767, 0.8419, 0.6355], ["B", 0.6857, 0.6396, 0.7863], ["O", 0.0566, 0.2526, 0.5048], ["O", 0.523, 0.4883, 0.6813], ["O", 0.965, 0.5247, 0.785], ["O", 0.7534, 0.2892, 0.7937], ["Zn", 0.0027, 0.493, 0.8423], ["O", 0.2583, 0.4869, 0.5693], ["O", 0.1081, 0.1243, 0.9824], ["O", 0.0039, 0.5251, 0.5413], ["Zn", 0.9543, 0.6396, 0.6477], ["B", 0.0103, 0.0146, 0.8631], ["O", 0.4963, 0.4273, 0.9147], ["O", 0.6086, 0.6225, 0.4271], ["O", 0.0645, 0.97, 0.828], ["Zn", 0.9132, 0.2556, 0.8209], ["Zn", 0.1188, 0.4415, 0.7665], ["O", 0.1253, 0.7637, 0.8458], ["O", 0.9051, 0.1127, 0.7434], ["B", 0.0217, 0.1598, 0.7524], ["O", 0.7417, 0.3879, 0.6138], ["O", 0.5509, 0.0832, 0.8243], ["Zn", 0.5119, 0.7671, 0.5571], ["O", 0.4366, 0.9614, 0.6556], ["Zn", 0.6346, 0.6381, 0.4839], ["O", 0.225, 0.8218, 0.6938], ["B", 0.5032, 0.1873, 0.7049], ["O", 0.3449, 0.166, 0.5954], ["Zn", 0.6046, 0.0438, 0.6479], ["B", 0.6677, 0.1705, 0.9462], ["O", 0.8845, 0.8907, 0.4189], ["Zn", 0.6124, 0.2537, 0.8242], ["O", 0.0007, 0.5366, 0.4589], ["O", 0.7979, 0.041, 0.5124], ["O", 0.866, 0.3792, 0.4242], ["Zn", 0.4255, 0.0067, 0.5019], ["O", 0.9829, 0.3116, 0.9527], ["Zn", 0.0138, 0.7575, 0.8938], ["Zn", 0.2006, 0.4382, 0.9116], ["Zn", 0.9031, 0.4265, 0.5756], ["Zn", 0.2811, 0.1902, 0.7628], ["O", 0.3773, 0.1788, 0.7097], ["O", 0.2425, 0.5104, 0.7308], ["Zn", 0.7086, 0.7809, 0.6332], ["O", 0.5047, 0.1773, 0.5128], ["Zn", 0.8563, 0.945, 0.7477], ["O", 0.7837, 0.4915, 0.9546], ["O", 0.0907, 0.9813, 0.6001], ["Zn", 0.8233, 0.4418, 0.7634], ["O", 0.7606, 0.6821, 0.8178], ["Zn", 0.6987, 0.9623, 0.5578], ["Zn", 0.6416, 0.4652, 0.5574], ["B", 0.3398, 0.917, 0.7945], ["O", 0.2196, 0.7075, 0.5206], ["Zn", 0.9226, 0.1666, 0.5287], ["O", 0.2768, 0.3551, 0.6534], ["B", 0.0463, 0.0993, 0.6111], ["O", 0.9841, 0.8371, 0.7526], ["Zn", 0.2252, 0.6122, 0.8476], ["Zn", 0.9317, 0.5458, 0.9271], ["Zn", 0.9097, 0.6329, 0.5041], ["O", 0.3703, 0.8727, 0.4223], ["O", 0.9533, 0.1248, 0.8629], ["O", 0.404, 0.8685, 0.0061], ["B", 0.1337, 0.8653, 0.8232], ["O", 0.0219, 0.9444, 0.8979], ["O", 0.8761, 0.8893, 0.9839], ["O", 0.5138, 0.3717, 0.5839], ["O", 0.0374, 0.9834, 0.464], ["O", 0.5573, 0.1985, 0.9643], ["O", 0.53, 0.8057, 0.6137], ["O", 0.5244, 0.0307, 0.4504], ["Zn", 0.8745, 0.9027, 0.4849], ["Zn", 0.5807, 0.3763, 0.6416], ["O", 0.6126, 0.6264, 0.9907], ["Zn", 0.8977, 0.2478, 0.9062], ["Zn", 0.5097, 0.1912, 0.5711], ["O", 0.5679, 0.608, 0.7885], ["O", 0.0815, 0.5491, 0.8931], ["Zn", 0.4199, 0.5938, 0.9257], ["O", 0.1123, 0.1658, 0.6389], ["B", 0.4346, 0.3706, 0.8841], ["O", 0.0277, 0.27, 0.7728], ["O", 0.2731, 0.9652, 0.9516], ["O", 0.2459, 0.5235, 0.4828], ["O", 0.4888, 0.3601, 0.8456], ["O", 0.0023, 0.7084, 0.9523], ["Zn", 0.4383, 0.2843, 0.4737], ["O", 0.7705, 0.6314, 0.6571], ["Zn", 0.2617, 0.0238, 0.5736], ["O", 0.186, 0.4599, 0.8212], ["O", 0.9761, 0.7986, 0.5203], ["Zn", 0.7561, 0.2188, 0.7371], ["O", 0.6851, 0.9127, 0.7471], ["O", 0.4759, 0.7482, 0.9482], ["O", 0.711, 0.2437, 0.4534], ["O", 0.0644, 0.7255, 0.6101], ["O", 0.896, 0.3719, 0.8649], ["Zn", 0.5163, 0.5653, 0.8405], ["O", 0.2502, 0.0023, 0.5147], ["O", 0.4954, 0.0057, 0.8893], ["O", 0.2676, 0.5333, 0.956], ["O", 0.5243, 0.6124, 0.5316], ["B", 0.6492, 0.8686, 0.7094], ["O", 0.0102, 0.6201, 0.7008], ["O", 0.8682, 0.6567, 0.8798], ["O", 0.2205, 0.8703, 0.7908], ["O", 0.2825, 0.2353, 0.4527], ["O", 0.7702, 0.754, 0.4651], ["Zn", 0.78, 0.371, 0.4885], ["O", 0.9793, 0.4546, 0.6289], ["Zn", 0.1374, 0.8627, 0.5015], ["O", 0.1228, 0.1172, 0.4137], ["O", 0.2045, 0.7223, 0.4507], ["O", 0.8099, 0.3037, 0.5419], ["Zn", 0.2961, 0.3156, 0.8223], ["Zn", 0.3998, 0.859, 0.7053], ["O", 0.7954, 0.3703, 0.7118], ["Zn", 0.1757, 0.6539, 0.7088], ["Zn", 0.9307, 0.6701, 0.7505], ["B", 0.7674, 0.6326, 0.8566], ["B", 0.4785, 0.0117, 0.8499], ["Zn", 0.3621, 0.4515, 0.6955], ["Zn", 0.1083, 0.0182, 0.9395], ["Zn", 0.0955, 0.4242, 0.5004], ["Zn", 0.4213, 0.8984, 0.925], ["Zn", 0.1046, 0.3477, 0.6426], ["O", 0.5607, 0.779, 0.7064], ["O", 0.7041, 0.9186, 0.6756], ["Zn", 0.3366, 0.3623, 0.5979], ["O", 0.3816, 0.6263, 0.8701], ["O", 0.4028, 0.9376, 0.7598], ["O", 0.945, 0.1438, 0.5912], ["O", 0.73, 0.0655, 0.9582], ["Zn", 0.638, 0.6067, 0.7017], ["Zn", 0.367, 0.5385, 0.5288], ["Zn", 0.7785, 0.2196, 0.5962], ["O", 0.3837, 0.3582, 0.9907], ["O", 0.1281, 0.0975, 0.7419], ["Zn", 0.5606, 0.0195, 0.7705], ["O", 0.7497, 0.5288, 0.513], ["Zn", 0.6537, 0.1038, 0.485], ["Zn", 0.1545, 0.1266, 0.4817], ["O", 0.6758, 0.5558, 0.8696], ["O", 0.7486, 0.6228, 0.7495], ["O", 0.7916, 0.846, 0.5875], ["O", 0.5504, 0.2089, 0.6668], ["Zn", 0.9615, 0.8439, 0.5777], ["B", 0.2219, 0.646, 0.4843], ["Zn", 0.1347, 0.6131, 0.5696], ["O", 0.3138, 0.3323, 0.8855], ["O", 0.6488, 0.0999, 0.5944], ["Zn", 0.3046, 0.169, 0.6543], ["O", 0.3243, 0.8689, 0.6014], ["O", 0.4853, 0.4368, 0.4548], ["O", 0.7174, 0.2449, 0.9174], ["B", 0.4316, 0.8783, 0.6238], ["O", 0.5837, 0.1632, 0.736], ["O", 0.3821, 0.9414, 0.8322], ["O", 0.5472, 0.9131, 0.53]]}, "structure_after_r2scan": {"lattice_angstrom": [[10.88, 0.0, 0.0], [0.0, 10.88, 0.0], [0.0, 0.0, 33.167]], "sites_fractional": [["Si", 0.0068, 0.9972, 0.4141], ["Si", 0.2265, 0.217, 0.4072], ["Si", 0.9713, 0.4843, 0.4149], ["Si", 0.2665, 0.7688, 0.4082], ["Si", 0.4749, 0.9729, 0.4086], ["Si", 0.7656, 0.2724, 0.4086], ["Si", 0.5175, 0.5089, 0.4136], ["Si", 0.7789, 0.7755, 0.4158], ["Si", 0.1211, 0.3778, 0.3732], ["Si", 0.3757, 0.12, 0.3671], ["Si", 0.1224, 0.8741, 0.3687], ["Si", 0.3735, 0.6164, 0.3717], ["Si", 0.6236, 0.3777, 0.3681], ["Si", 0.8757, 0.1218, 0.3719], ["Si", 0.6278, 0.868, 0.3722], ["Si", 0.8731, 0.6278, 0.372], ["Si", 0.9987, 0.2505, 0.3301], ["Si", 0.2476, 0.9974, 0.3274], ["Si", 0.9987, 0.747, 0.3289], ["Si", 0.2464, 0.498, 0.3298], ["Si", 0.5003, 0.2496, 0.3281], ["Si", 0.7477, 0.9992, 0.3302], ["Si", 0.4996, 0.7453, 0.3302], ["Si", 0.7508, 0.5034, 0.3287], ["Si", 0.125, 0.125, 0.287], ["Si", 0.375, 0.375, 0.287], ["Si", 0.125, 0.625, 0.287], ["Si", 0.375, 0.875, 0.287], ["Si", 0.625, 0.125, 0.287], ["Si", 0.875, 0.375, 0.287], ["Si", 0.625, 0.625, 0.287], ["Si", 0.875, 0.875, 0.287], ["Si", 0.0, 0.0, 0.246], ["Si", 0.25, 0.25, 0.246], ["Si", 0.0, 0.5, 0.246], ["Si", 0.25, 0.75, 0.246], ["Si", 0.5, 0.0, 0.246], ["Si", 0.75, 0.25, 0.246], ["Si", 0.5, 0.5, 0.246], ["Si", 0.75, 0.75, 0.246], ["Si", 0.125, 0.375, 0.205], ["Si", 0.375, 0.125, 0.205], ["Si", 0.125, 0.875, 0.205], ["Si", 0.375, 0.625, 0.205], ["Si", 0.625, 0.375, 0.205], ["Si", 0.875, 0.125, 0.205], ["Si", 0.625, 0.875, 0.205], ["Si", 0.875, 0.625, 0.205], ["Si", 0.0, 0.25, 0.164], ["Si", 0.25, 0.0, 0.164], ["Si", 0.0, 0.75, 0.164], ["Si", 0.25, 0.5, 0.164], ["Si", 0.5, 0.25, 0.164], ["Si", 0.75, 0.0, 0.164], ["Si", 0.5, 0.75, 0.164], ["Si", 0.75, 0.5, 0.164], ["Si", 0.125, 0.125, 0.123], ["Si", 0.375, 0.375, 0.123], ["Si", 0.125, 0.625, 0.123], ["Si", 0.375, 0.875, 0.123], ["Si", 0.625, 0.125, 0.123], ["Si", 0.875, 0.375, 0.123], ["Si", 0.625, 0.625, 0.123], ["Si", 0.875, 0.875, 0.123], ["Si", 0.0017, 0.0028, 0.0798], ["Si", 0.2488, 0.2486, 0.0818], ["Si", 0.9997, 0.5016, 0.0799], ["Si", 0.2472, 0.7476, 0.0809], ["Si", 0.5035, 0.9979, 0.0816], ["Si", 0.7523, 0.2511, 0.0813], ["Si", 0.5031, 0.4983, 0.0827], ["Si", 0.7502, 0.7517, 0.0818], ["Si", 0.1284, 0.3761, 0.0395], ["Si", 0.3735, 0.1201, 0.0418], ["Si", 0.1228, 0.8711, 0.0377], ["Si", 0.3802, 0.6233, 0.0424], ["Si", 0.6303, 0.3784, 0.0407], ["Si", 0.8823, 0.1388, 0.0384], ["Si", 0.6293, 0.8761, 0.0392], ["Si", 0.8731, 0.6304, 0.0392], ["Si", 0.0294, 0.242, 0.9937], ["Si", 0.287, 0.962, 0.0013], ["Si", 0.9666, 0.7775, 0.9955], ["Si", 0.2847, 0.4734, 0.0024], ["Si", 0.4864, 0.2619, 0.0045], ["Si", 0.7711, 0.9953, 0.0007], ["Si", 0.5016, 0.7431, 0.9981], ["Si", 0.7226, 0.533, 0.9989], ["Zn", 0.7861, 0.4497, 0.6602], ["Zn", 0.6614, 0.4284, 0.911], ["Zn", 0.1012, 0.9217, 0.7371], ["Zn", 0.154, 0.8432, 0.6366], ["B", 0.6619, 0.6395, 0.7872], ["O", 0.0557, 0.2511, 0.5097], ["O", 0.4951, 0.4912, 0.6803], ["O", 0.9407, 0.5242, 0.7841], ["O", 0.7238, 0.2902, 0.7915], ["Zn", 0.9829, 0.4896, 0.8419], ["O", 0.2221, 0.4692, 0.56], ["O", 0.1117, 0.1209, 0.9854], ["O", 0.9844, 0.5318, 0.5407], ["Zn", 0.9291, 0.6388, 0.6471], ["B", 0.9925, 0.0266, 0.8633], ["O", 0.477, 0.4265, 0.9143], ["O", 0.6018, 0.6244, 0.4271], ["O", 0.0421, 0.9753, 0.8285], ["Zn", 0.8811, 0.2579, 0.8201], ["Zn", 0.0954, 0.4389, 0.7668], ["O", 0.1005, 0.7691, 0.8479], ["O", 0.8764, 0.1139, 0.7409], ["B", 0.9919, 0.1624, 0.7507], ["O", 0.7051, 0.3923, 0.6099], ["O", 0.5266, 0.0884, 0.8242], ["Zn", 0.4911, 0.7657, 0.5567], ["O", 0.4156, 0.9586, 0.6554], ["Zn", 0.6236, 0.6316, 0.484], ["O", 0.1991, 0.8245, 0.6946], ["B", 0.4735, 0.1918, 0.7031], ["O", 0.3201, 0.164, 0.5956], ["Zn", 0.5803, 0.0463, 0.648], ["B", 0.6616, 0.1726, 0.9483], ["O", 0.8801, 0.8905, 0.4203], ["Zn", 0.5813, 0.2626, 0.8225], ["O", 0.9992, 0.5367, 0.4595], ["O", 0.7884, 0.0392, 0.5136], ["O", 0.8645, 0.3781, 0.4247], ["Zn", 0.4167, 0.0064, 0.5016], ["O", 0.0092, 0.3086, 0.9488], ["Zn", 0.9841, 0.7787, 0.8943], ["Zn", 0.1577, 0.4137, 0.9201], ["Zn", 0.8816, 0.4314, 0.5728], ["Zn", 0.2516, 0.1962, 0.7623], ["O", 0.3473, 0.187, 0.7082], ["O", 0.2126, 0.5083, 0.729], ["Zn", 0.6848, 0.7831, 0.6335], ["O", 0.4967, 0.1767, 0.5132], ["Zn", 0.829, 0.9466, 0.7483], ["O", 0.7779, 0.4899, 0.9548], ["O", 0.071, 0.9835, 0.6017], ["Zn", 0.8017, 0.4411, 0.7611], ["O", 0.7384, 0.6837, 0.8181], ["Zn", 0.6842, 0.9633, 0.5584], ["Zn", 0.6177, 0.4706, 0.5592], ["B", 0.3122, 0.9224, 0.7946], ["O", 0.2108, 0.7049, 0.5209], ["Zn", 0.9157, 0.1646, 0.5295], ["O", 0.2462, 0.3636, 0.65], ["B", 0.0224, 0.1, 0.6127], ["O", 0.9568, 0.8396, 0.7547], ["Zn", 0.1965, 0.6095, 0.8548], ["Zn", 0.9143, 0.5646, 0.9267], ["Zn", 0.8997, 0.6345, 0.5005], ["O", 0.368, 0.8728, 0.4223], ["O", 0.9356, 0.1363, 0.862], ["O", 0.4032, 0.8696, 0.0057], ["B", 0.1095, 0.8686, 0.8244], ["O", 0.0059, 0.9613, 0.899], ["O", 0.8729, 0.8933, 0.9855], ["O", 0.4778, 0.3742, 0.5815], ["O", 0.0304, 0.9869, 0.4648], ["O", 0.5485, 0.1979, 0.965], ["O", 0.5077, 0.8015, 0.6136], ["O", 0.5195, 0.0298, 0.4512], ["Zn", 0.867, 0.904, 0.4852], ["Zn", 0.5427, 0.3796, 0.6389], ["O", 0.6123, 0.6296, 0.9913], ["Zn", 0.8892, 0.2602, 0.9065], ["Zn", 0.4867, 0.1914, 0.5713], ["O", 0.5446, 0.607, 0.7903], ["O", 0.0606, 0.5391, 0.8936], ["Zn", 0.3918, 0.5888, 0.9272], ["O", 0.0853, 0.1694, 0.6406], ["B", 0.4081, 0.3729, 0.8848], ["O", 0.9956, 0.2728, 0.771], ["O", 0.2657, 0.9607, 0.9516], ["O", 0.2441, 0.5258, 0.4804], ["O", 0.4583, 0.3652, 0.8451], ["O", 0.9951, 0.719, 0.9513], ["Zn", 0.4351, 0.2822, 0.4727], ["O", 0.7434, 0.6316, 0.6568], ["Zn", 0.2415, 0.0191, 0.5739], ["O", 0.1621, 0.4664, 0.8207], ["O", 0.9687, 0.8011, 0.5208], ["Zn", 0.7267, 0.2205, 0.7348], ["O", 0.6567, 0.9178, 0.7475], ["O", 0.4634, 0.739, 0.9488], ["O", 0.7067, 0.2416, 0.4533], ["O", 0.0469, 0.723, 0.6104], ["O", 0.8651, 0.3771, 0.8635], ["Zn", 0.4917, 0.573, 0.843], ["O", 0.2422, 0.9999, 0.5152], ["O", 0.481, 0.9962, 0.8881], ["O", 0.2458, 0.5247, 0.958], ["O", 0.5086, 0.6095, 0.5325], ["B", 0.6226, 0.8711, 0.7101], ["O", 0.9828, 0.6305, 0.7005], ["O", 0.8433, 0.6725, 0.8813], ["O", 0.1946, 0.8716, 0.7914], ["O", 0.277, 0.2339, 0.4536], ["O", 0.769, 0.7467, 0.4656], ["Zn", 0.7633, 0.3708, 0.489], ["O", 0.9453, 0.4549, 0.628], ["Zn", 0.1295, 0.8616, 0.5007], ["O", 0.1175, 0.1167, 0.4141], ["O", 0.2003, 0.7284, 0.4513], ["O", 0.8019, 0.2998, 0.5413], ["Zn", 0.2706, 0.3227, 0.8229], ["Zn", 0.3735, 0.8625, 0.706], ["O", 0.7694, 0.3711, 0.7094], ["Zn", 0.1489, 0.6559, 0.7094], ["Zn", 0.9047, 0.6721, 0.7515], ["B", 0.7446, 0.6405, 0.8579], ["B", 0.4569, 0.0128, 0.8495], ["Zn", 0.3331, 0.4537, 0.6936], ["Zn", 0.1028, 0.0206, 0.9407], ["Zn", 0.0972, 0.4249, 0.5068], ["Zn", 0.4098, 0.8876, 0.9241], ["Zn", 0.0725, 0.3518, 0.6429], ["O", 0.5346, 0.7807, 0.7073], ["O", 0.6785, 0.9199, 0.6762], ["Zn", 0.2984, 0.352, 0.5932], ["O", 0.3577, 0.6354, 0.8724], ["O", 0.3737, 0.9445, 0.7595], ["O", 0.9201, 0.1407, 0.5928], ["O", 0.7229, 0.0664, 0.9598], ["Zn", 0.6103, 0.608, 0.7024], ["Zn", 0.3557, 0.5283, 0.5282], ["Zn", 0.7558, 0.2228, 0.594], ["O", 0.3808, 0.3613, 0.9921], ["O", 0.0998, 0.1008, 0.741], ["Zn", 0.5313, 0.0263, 0.7704], ["O", 0.7332, 0.5246, 0.5146], ["Zn", 0.6467, 0.1037, 0.4854], ["Zn", 0.1488, 0.1284, 0.483], ["O", 0.6539, 0.5639, 0.8717], ["O", 0.7225, 0.6225, 0.7499], ["O", 0.7748, 0.8459, 0.5887], ["O", 0.5213, 0.2124, 0.665], ["Zn", 0.9441, 0.8423, 0.5777], ["B", 0.2171, 0.6467, 0.4838], ["Zn", 0.1174, 0.6179, 0.5679], ["O", 0.2871, 0.3375, 0.8868], ["O", 0.6272, 0.1012, 0.5946], ["Zn", 0.2724, 0.1762, 0.6539], ["O", 0.3022, 0.8646, 0.6019], ["O", 0.4864, 0.4344, 0.4548], ["O", 0.713, 0.2511, 0.9212], ["B", 0.4102, 0.8747, 0.624], ["O", 0.5539, 0.1656, 0.734], ["O", 0.3552, 0.9491, 0.832], ["O", 0.534, 0.9112, 0.5309]]}, "definitions": "The barrier for holes is the channel's valence edge less the insulator's, and that for electrons is the insulator's conduction edge less the channel's. By our own rule, the glass's valence edge passes over one filled level for every 20 anions, which in oxides usually puts it 0.2 to 0.7 eV under the highest, and with nitrogen can put it further. Its conduction edge passes over up to as many empty levels that are spread over fewer than ten atoms.", "notes_on_the_results": {"why_null": "Most of this design's stacks have no gap, so charge can cross their interfaces and pin the line-up. The mean barriers are left null, as are those of each stack with no gap."}, "run_times": ["r²SCAN and HSE06 on the channel's crystal in our DFT code (8 atoms): 26 s on 16 vCPUs (Intel Xeon).", "melt, quench and vibrations of the glass with PET-MAD, 6 runs (147 atoms): 1,580 to 2,356 s each on 4 vCPUs (Intel Xeon).", "r²SCAN relaxation of the glass in our DFT code, 6 runs (147 atoms): 173 to 1,139 s each on 16 vCPUs (AMD EPYC, Intel Xeon).", "levels of the glass in our DFT code, once with HSE06 and twice with dielectric-dependent PBE0, 6 runs (147 atoms): 688 to 1,293 s each on 16 vCPUs (AMD EPYC, Intel Xeon).", "melt and quench of the insulator on the channel with PET-MAD, 10 runs (251 atoms): 679 to 1,970 s each on 16 vCPUs (AMD EPYC, Intel Xeon).", "r²SCAN relaxation of the stack in our DFT code, 10 runs (251 atoms): 156 to 364 s each on 16 vCPUs (AMD EPYC, Intel Xeon)."]}